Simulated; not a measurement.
{"material": "amorphous SiO₂/largely crystalline HfO₂ with an oxide layer of 75% W and 25% Yb", "family": "dipole layers between amorphous silica and largely crystalline hafnia", "design": {"dopant": "W", "codopant": "Yb", "share": 25}, "added_cations_1e14_per_cm2": {"W": 5.44, "Yb": 1.81}, "method": "Learned potentials made this structure. NEP89 quenched the two films, and PET-MAD relaxed them, and then, with every mass set to 25 u, melted the middle of the stack at 5000 K, held it at 3200 K for 4.5 ps, cooled it to 1400 K in 9 ps and then to 100 K, and relaxed it. r²SCAN in VASP at 420 eV (PAW, Γ point, dipole correction) then relaxed it for up to 12 steps, towards 0.12 eV/Å. Atoms tagged 0 stayed where the potentials put them, and those tagged 2 moved as one body. A threshold shift is the vacuum step of a blank, which is the same stack with a layer of HfO₂, less this stack's. The learned potential is poor for open 4f shells, so it melted Lu in place of Yb, and only the DFT relaxation tells the two apart. There Yb is trivalent, with its 4f electrons held in the core, so their levels are left out of the gap. Our DFT code has no PAW file of Eu, Gd or Yb with 4f in the core, so VASP calculated these cells. The undoped ones are our DFT code's.", "check_against_measurements": "This method missed its check: for six elements, differences between mean shifts were 0.32 V off, where 0.25 was allowed and predicting no change gives 0.44. That supports a large change's direction, and not its size. The other quantities are unchecked. No measured shift was compared for W. No measured shift was compared for Yb.", "limits": "There is no silicon channel, gate metal or fixed charge, and the layer was put at the interface by hand. The potentials have no explicit long-range electrostatics. PET-MAD's energies favour large dipoles more than r²SCAN's do, so it probably exaggerates differences between layers. The slab's free faces can set its gap. The melt's height is fixed by an assumed volume for each oxide, which the added thickness mostly repeats.", "note": "This is one small glass. Its step scatters from glass to glass by 0.6 to 1.2 V, depending on the layer, so only the mean of many is a prediction. A state's shares are of its weight inside VASP's PAW spheres, and another division would give other shares.", "zero_of_the_shifts": "The blank only adds HfO₂ to HfO₂, which should shift nothing, yet its vacuum step lies 0.26 ± 0.05 V from that of the stack with no layer, for an unknown cause. So the zero of these shifts is unsure by about that much, and those from the blank were mostly more negative than the measured ones. This layer's mean shift is negative from the blank and positive from the stack with no layer, so the calculation doesn't show which way it moves a threshold.", "threshold_shift_of_all_cells_V": {"mean": -0.183, "standard_error": 0.09, "cells": 126, "mean_from_the_stack_with_no_layer": 0.083}, "r2SCAN": {"vacuum_step_hafnia_less_silica_eV": -0.726, "slab_gap_eV": 2.992, "highest_filled_state_shares": {"O": 0.89, "Si": 0.0, "Hf": 0.11, "W": 0.01, "Yb": 0.0}, "lowest_empty_state_shares": {"O": 0.2, "Si": 0.0, "Hf": 0.1, "W": 0.7, "Yb": 0.0}, "threshold_shift_V": -1.103, "largest_force_left_eV_per_angstrom": 0.418, "dopants": {"W": {"effective_coordination_number": 4.32, "oxygen_bond_angstrom": 1.818, "share_of_its_oxygens_on_Si": 0.0, "share_of_its_oxygens_on_Hf": 0.58}, "Yb": {"effective_coordination_number": 4.66, "oxygen_bond_angstrom": 2.15, "share_of_its_oxygens_on_Si": 0.2, "share_of_its_oxygens_on_Hf": 0.0}}, "Si_O_Si_bridges": 47, "oxygens_on_one_Si": 2, "O_O_bonds": 0}, "structure_from_the_learned_potentials": {"cell_angstrom": [10.5, 10.5, 30.0], "elements": "O O Si O O Si O O O O Si Si O Si O O Si Si Si O Si O O O Si Si O O O O Si Si O O O O Si O O O O O Si O Si Si O Si O O O O Si O O O O O O O O Si O Si Si Si O O Si O O O O O Hf O O O O O O Hf Hf Hf Hf O Hf Hf O O O O O O O Hf O Hf O O O O O O Hf O Hf Hf O O Hf O Hf O O O O O Hf Hf Hf O O Hf O O O Hf O O O Hf Hf O O Hf O O O O Hf Hf O O O O W O W W O O O Yb O O O O Yb O O W O W O O O O W O O O O", "tags": "10011100110111100111001010010100011010000001010000110001011001111111010121122121211112211111222221211221122211222122111111112222111221221211222211111111111111111111111111111", "positions_angstrom": [[10.12, 5.247, 9.984], [4.109, 6.675, 7.22], [1.584, 4.051, 7.744], [9.101, 9.527, 12.006], [7.497, 5.846, 10.549], [0.806, 4.234, 10.59], [2.352, 7.379, 5.467], [8.678, 5.124, 7.361], [3.623, 2.204, 9.832], [8.48, 3.269, 9.364], [1.629, 8.667, 6.188], [8.982, 5.618, 11.074], [1.132, 8.589, 12.389], [1.598, 8.978, 9.333], [4.812, 0.365, 15.668], [1.655, 8.47, 7.814], [7.398, 9.168, 8.277], [2.683, 8.236, 11.908], [7.889, 10.31, 11.238], [3.592, 3.999, 11.841], [3.836, 0.393, 6.046], [2.869, 3.189, 7.276], [3.039, 6.766, 12.499], [0.127, 3.354, 7.58], [4.077, 5.519, 12.258], [7.943, 5.652, 5.997], [7.91, 9.407, 5.177], [0.122, 8.735, 10.0], [6.96, 10.434, 7.357], [2.626, 8.145, 10.282], [5.672, 6.67, 7.64], [6.789, 10.482, 5.736], [5.194, 10.15, 5.495], [2.074, 0.044, 9.375], [3.788, 9.401, 12.318], [5.534, 3.272, 6.402], [10.219, 8.423, 11.559], [0.074, 8.82, 5.7], [6.182, 8.06, 8.336], [6.534, 6.389, 6.309], [7.602, 4.289, 5.124], [2.514, 9.981, 5.794], [3.943, 3.288, 6.046], [4.649, 10.342, 10.037], [9.007, 8.393, 5.903], [4.886, 10.433, 11.646], [3.984, 0.674, 7.651], [2.973, 6.073, 6.214], [8.116, 2.613, 7.027], [3.692, 1.853, 5.292], [0.102, 2.702, 10.757], [1.844, 4.253, 9.36], [9.042, 3.619, 7.875], [3.614, 4.779, 5.392], [7.008, 1.477, 5.091], [4.976, 6.037, 11.005], [8.846, 6.849, 5.35], [1.036, 4.673, 12.101], [8.785, 4.1, 11.888], [8.65, 8.45, 7.501], [5.913, 5.393, 8.608], [3.558, 0.711, 9.191], [8.267, 1.416, 11.287], [8.978, 2.778, 10.806], [4.441, 2.828, 11.096], [6.066, 5.171, 10.189], [9.51, 6.958, 11.827], [5.82, 3.595, 10.589], [7.038, 2.917, 5.861], [7.802, 9.728, 9.73], [1.665, 5.462, 6.966], [4.713, 1.52, 12.053], [0.492, 5.995, 24.902], [6.748, 5.809, 20.834], [3.068, 4.24, 20.735], [8.132, 7.736, 22.893], [5.412, 0.741, 23.088], [1.66, 5.725, 20.678], [8.176, 2.485, 24.848], [4.177, 5.92, 21.302], [0.486, 2.495, 24.907], [5.375, 9.745, 19.247], [3.142, 7.484, 20.524], [0.019, 6.243, 19.736], [5.491, 5.836, 19.024], [0.485, 9.498, 24.909], [6.884, 4.236, 24.475], [7.562, 7.652, 20.821], [9.355, 2.416, 21.163], [1.148, 0.236, 20.319], [4.261, 1.06, 19.22], [5.604, 7.764, 19.819], [8.132, 4.234, 22.89], [8.176, 9.482, 24.854], [5.411, 4.241, 23.085], [1.634, 7.746, 24.48], [0.162, 0.743, 23.091], [2.967, 0.962, 20.732], [2.882, 7.752, 22.893], [5.517, 6.129, 16.994], [6.803, 2.51, 20.742], [8.132, 0.733, 22.895], [5.411, 7.744, 23.087], [1.159, 1.597, 17.804], [5.808, 2.527, 18.871], [0.159, 7.746, 23.093], [4.296, 2.492, 23.374], [6.882, 7.737, 24.478], [3.834, 9.52, 20.909], [1.009, 2.494, 14.771], [1.632, 0.746, 24.483], [8.181, 5.98, 24.848], [9.547, 2.49, 23.377], [4.052, 2.533, 21.368], [5.735, 2.489, 24.902], [2.928, 9.497, 24.853], [6.566, 7.332, 15.097], [1.751, 2.748, 20.235], [8.015, 4.228, 20.671], [4.693, 6.479, 15.24], [10.469, 2.391, 19.354], [8.824, 8.202, 16.327], [8.78, 0.564, 15.774], [7.914, 0.758, 20.754], [2.883, 4.244, 22.889], [2.933, 5.996, 24.843], [2.93, 2.499, 24.851], [9.549, 5.99, 23.376], [2.793, 5.833, 15.707], [9.202, 6.053, 21.274], [4.38, 4.032, 19.201], [9.545, 9.493, 23.38], [6.881, 0.736, 24.48], [6.764, 9.574, 20.915], [5.739, 5.99, 24.899], [4.3, 5.993, 23.371], [10.417, 5.459, 14.96], [0.161, 4.241, 23.091], [9.21, 7.965, 19.566], [1.178, 8.139, 20.18], [1.637, 4.244, 24.478], [4.295, 9.493, 23.378], [5.734, 9.489, 24.906], [2.882, 0.75, 22.896], [4.895, 5.374, 13.628], [6.446, 10.061, 11.951], [3.573, 9.79, 16.109], [8.515, 3.201, 14.788], [7.208, 7.638, 16.798], [8.214, 2.201, 16.226], [9.287, 2.732, 17.514], [3.729, 9.379, 17.853], [9.345, 9.659, 21.305], [10.414, 9.649, 15.958], [6.761, 0.692, 18.996], [3.863, 8.3, 15.116], [6.943, 4.194, 18.895], [1.03, 7.87, 15.497], [10.352, 3.852, 13.654], [3.522, 2.666, 16.418], [1.275, 4.196, 16.954], [1.077, 6.195, 16.102], [1.967, 0.072, 15.741], [1.804, 2.586, 16.424], [9.796, 4.332, 19.484], [6.332, 9.035, 17.44], [3.533, 6.612, 18.875], [7.496, 6.692, 18.325], [10.442, 9.484, 19.692], [6.548, 2.354, 16.873], [9.352, 0.617, 19.268], [0.442, 6.494, 17.761], [0.292, 9.437, 17.948]]}, "structure_after_r2SCAN": {"cell_angstrom": [10.5, 10.5, 30.0], "elements": "O O Si O O Si O O O O Si Si O Si O O Si Si Si O Si O O O Si Si O O O O Si Si O O O O Si O O O O O Si O Si Si O Si O O O O Si O O O O O O O O Si O Si Si Si O O Si O O O O O Hf O O O O O O Hf Hf Hf Hf O Hf Hf O O O O O O O Hf O Hf O O O O O O Hf O Hf Hf O O Hf O Hf O O O O O Hf Hf Hf O O Hf O O O Hf O O O Hf Hf O O Hf O O O O Hf Hf O O O O W O W W O O O Yb O O O O Yb O O W O W O O O O W O O O O", "tags": "10011100110111100111001010010100011010000001010000110001011001111111010121122121211112211111222221211221122211222122111111112222111221221211222211111111111111111111111111111", "positions_angstrom": [[10.208, 5.229, 9.961], [4.109, 6.675, 7.22], [1.584, 4.051, 7.744], [9.21, 9.493, 11.994], [7.601, 5.794, 10.494], [0.895, 4.211, 10.555], [2.352, 7.379, 5.467], [8.678, 5.124, 7.361], [3.685, 2.204, 9.904], [8.525, 3.264, 9.376], [1.629, 8.667, 6.188], [9.07, 5.584, 11.05], [1.244, 8.532, 12.378], [1.69, 8.936, 9.349], [5.353, 0.69, 15.359], [1.655, 8.47, 7.814], [7.398, 9.168, 8.277], [2.803, 8.196, 11.899], [7.994, 10.273, 11.232], [3.824, 4.015, 12.001], [3.836, 0.393, 6.046], [2.869, 3.189, 7.276], [3.203, 6.77, 12.556], [0.127, 3.354, 7.58], [4.3, 5.558, 12.354], [7.943, 5.652, 5.997], [7.91, 9.407, 5.177], [0.218, 8.678, 10.01], [6.96, 10.434, 7.357], [2.726, 8.07, 10.269], [5.672, 6.67, 7.64], [6.789, 10.482, 5.736], [5.194, 10.15, 5.495], [2.178, -0.003, 9.43], [3.885, 9.393, 12.272], [5.534, 3.272, 6.402], [10.321, 8.374, 11.568], [0.074, 8.82, 5.7], [6.182, 8.06, 8.336], [6.534, 6.389, 6.309], [7.602, 4.289, 5.124], [2.514, 9.981, 5.794], [3.943, 3.288, 6.046], [4.779, 10.368, 10.02], [9.007, 8.393, 5.903], [5.005, 10.421, 11.637], [3.984, 0.674, 7.651], [2.973, 6.073, 6.214], [8.116, 2.613, 7.027], [3.692, 1.853, 5.292], [0.197, 2.684, 10.666], [1.925, 4.255, 9.33], [9.042, 3.619, 7.875], [3.614, 4.779, 5.392], [7.008, 1.477, 5.091], [5.122, 6.05, 11.04], [8.846, 6.849, 5.35], [1.206, 4.65, 12.038], [8.924, 4.081, 11.886], [8.65, 8.45, 7.501], [5.913, 5.393, 8.608], [3.636, 0.719, 9.22], [8.392, 1.376, 11.258], [9.082, 2.756, 10.8], [4.549, 2.828, 11.157], [6.146, 5.154, 10.178], [9.602, 6.911, 11.824], [5.907, 3.576, 10.571], [7.038, 2.917, 5.861], [7.866, 9.701, 9.721], [1.665, 5.462, 6.966], [4.847, 1.499, 12.069], [1.052, 6.366, 24.885], [7.352, 6.22, 20.827], [3.614, 4.598, 20.738], [8.692, 8.107, 22.876], [5.972, 1.112, 23.071], [2.228, 6.071, 20.556], [8.737, 2.855, 24.831], [4.716, 6.298, 21.276], [1.047, 2.866, 24.89], [5.974, 10.101, 19.215], [3.604, 7.857, 20.556], [0.554, 6.613, 19.678], [6.079, 6.257, 19.035], [1.045, 9.868, 24.891], [7.445, 4.606, 24.458], [8.163, 8.072, 20.832], [9.93, 2.785, 21.153], [1.735, 0.546, 20.284], [4.808, 1.407, 19.225], [6.372, 8.168, 19.752], [8.693, 4.604, 22.873], [8.737, 9.852, 24.837], [5.972, 4.611, 23.068], [2.194, 8.117, 24.462], [0.722, 1.114, 23.074], [3.524, 1.311, 20.718], [3.442, 8.123, 22.875], [6.024, 6.524, 16.987], [7.381, 2.889, 20.822], [8.692, 1.103, 22.878], [5.972, 8.115, 23.07], [1.658, 1.952, 17.809], [6.305, 2.912, 19.046], [0.72, 8.116, 23.075], [4.857, 2.862, 23.357], [7.443, 8.107, 24.461], [4.398, 9.856, 20.878], [1.18, 2.614, 14.692], [2.192, 1.116, 24.465], [8.742, 6.351, 24.831], [10.108, 2.861, 23.36], [4.627, 2.898, 21.338], [6.296, 2.86, 24.885], [3.488, 9.868, 24.836], [7.035, 7.674, 15.021], [2.317, 3.093, 20.218], [8.581, 4.622, 20.677], [5.207, 6.789, 15.227], [11.016, 2.781, 19.337], [9.385, 8.487, 16.207], [9.173, 0.857, 15.866], [8.475, 1.133, 20.773], [3.443, 4.614, 22.872], [3.493, 6.366, 24.826], [3.49, 2.87, 24.834], [10.11, 6.36, 23.359], [3.327, 6.157, 15.751], [9.794, 6.443, 21.258], [4.898, 4.479, 19.198], [10.106, 9.863, 23.363], [7.441, 1.106, 24.462], [7.325, 9.975, 20.954], [6.299, 6.36, 24.882], [4.86, 6.363, 23.354], [10.944, 5.816, 14.819], [0.722, 4.611, 23.074], [9.734, 8.336, 19.473], [1.677, 8.464, 20.132], [2.197, 4.614, 24.46], [4.855, 9.864, 23.361], [6.295, 9.86, 24.889], [3.443, 1.12, 22.879], [5.213, 5.555, 13.676], [6.557, 10.027, 11.953], [4.127, 10.159, 15.969], [8.794, 3.536, 14.907], [7.756, 7.952, 16.727], [8.57, 2.489, 16.345], [9.706, 3.037, 17.586], [4.426, 9.842, 17.711], [9.9, 9.978, 21.29], [10.903, 9.989, 15.877], [7.313, 1.092, 19.049], [4.348, 8.592, 15.063], [7.466, 4.551, 18.965], [1.558, 8.22, 15.456], [10.552, 4.096, 13.702], [3.892, 2.926, 16.067], [1.654, 4.446, 16.709], [1.591, 6.519, 16.028], [2.46, 0.441, 15.717], [2.179, 2.791, 16.257], [10.338, 4.698, 19.473], [6.987, 9.4, 17.438], [4.188, 7.191, 18.888], [8.103, 6.921, 18.178], [10.965, 9.86, 19.63], [6.907, 2.69, 17.02], [9.912, 0.983, 19.279], [0.991, 6.761, 17.72], [0.85, 9.795, 17.881]]}, "run_times": ["melt and quench of 2 cells with the learned potential PET-MAD, 64 runs (173 atoms): 2,274 to 6,916 s each on 4 vCPUs (AMD EPYC, Intel Xeon).", "r²SCAN relaxation in VASP, 128 runs (173 atoms): 1,358 to 14,206 s each on 16 vCPUs (AMD EPYC, Intel Xeon).", "HSE06 single point in VASP, 4 runs (173 atoms): 2,264 to 3,886 s each on 16 vCPUs (AMD EPYC, Intel Xeon)."]}